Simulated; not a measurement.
{"formula": "Tl4TiS4", "space_group": "P2_1/c", "property": "relaxed structure and formation energy", "method": {"name": "r²SCAN+rVV10", "program": "our DFT code"}, "notes": ["A learned potential took the relaxation's first steps, and DFT finished it. No distortion of lower symmetry was looked for, except any that an order of spins or orbitals brings, so the crystal may be unstable against one.", "The values with spin–orbit coupling rest on a further run, with no atom moved. All the others leave it out. In our tests on six compounds, our DFT code and VASP differed by 0.01 eV per atom on average in the coupling's effect on the formation energy.", "The hull is built from a list of measured and predicted phases of these elements, in the same method. Most of those were relaxed by a learned potential and then loosely by DFT, which in a few left the potential's cell as it was.", "In our tests the cohesive energies of 22 transition metals missed by 0.4 eV per atom on average, and a compound carries its elements' errors in proportion.", "Without spin–orbit coupling, which lowers free atoms of Tl, Pb, Bi and Po, the cohesive energy is too high.", "A label such as Tl1 counts that element's sites, in the structure's order.", "The formation energy is relative to hcp Tl, ω-Ti (lower in r²SCAN+rVV10 than its usual form) and orthorhombic S₈.", "The gap in r²SCAN+rVV10 is typically 20 to 30% too narrow, by our tests.", "With spin–orbit coupling a gap in r²SCAN+rVV10 is usually too narrow, so it needn't be nearer the real one than the gap without."], "caution": "Some of these results are doubtful; see the notes after them.", "values": {"formation_energy_eV_per_atom": -0.832, "energy_above_hull_meV_per_atom": 0, "cohesive_energy_eV_per_atom": 3.79, "band_gap_eV": 2.5, "gap_is_direct": false, "least_direct_gap_eV": 2.52, "density_g_per_cm3": 6.59, "volume_Å3_per_atom": 27.83, "magnetic_order": "none", "formation_energy_with_spin_orbit_eV_per_atom": -0.77, "band_gap_with_spin_orbit_eV": 2.33, "least_direct_gap_with_spin_orbit_eV": 2.37, "dimensions_of_bonding": 3, "is_polar": false, "nearest_neighbours_Å": {"Ti–S": 2.25, "Tl–S": 2.95}, "neighbours": {"Tl1": "5 S (3 at 2.96 to 3.07 and 2 at 3.46 to 3.69 Å), 3 Tl (2 at 3.50 and 1 at 3.74 Å) and 1 Ti at 3.74 Å [1 more S at 3.95 Å]", "Tl2": "5 S at 3.02 to 3.62 Å, 2 Tl at 3.50 and 3.78 Å and 1 Ti at 3.73 Å [2 more S at 3.85 to 3.88 Å]", "Tl3": "6 S at 2.97 to 3.67 Å, 5 Tl at 3.57 to 3.93 Å and 1 Ti at 3.66 Å [TlS₆ octahedron, uneven bonds, angles 75 to 107°]", "Tl4": "5 S at 2.95 to 3.53 Å and 2 Tl at 3.50 and 3.57 Å [1 more S at 3.91 Å]", "Ti": "4 S at 2.25 to 2.28 Å [TiS₄ tetrahedron]", "S1 and S2": "1 Ti at 2.27 to 2.28 Å and 4 Tl at 2.96 to 3.15 Å", "S3": "1 Ti at 2.25 Å and 5 Tl at 2.98 to 3.53 Å", "S4": "1 Ti at 2.26 Å and 6 Tl (2 at 2.95 to 2.97 and 4 at 3.42 to 3.62 Å)"}, "shortest_distances_of_other_pairs_Å": {"Tl–Ti": 3.63}, "lowest_mixture_of_other_formulas": [{"formula": "Tl2TiS3", "space_group": "P2_1/m", "share_of_atoms": 0.667, "formation_energy_eV_per_atom": -1.001, "structure_is_by_analogy": true}, {"formula": "Tl2S", "space_group": "P3", "share_of_atoms": 0.333, "formation_energy_eV_per_atom": -0.418, "structure_is_from": "the Materials Project"}], "energy_above_that_mixture_meV_per_atom": -25}, "structure": {"cell": {"a": 8.313, "b": 8.178, "c": 15.227, "beta": 104.56}, "sites": [["Tl", "4e", 0.0285, -0.0011, 0.1259], ["Tl", "4e", 0.1906, 0.6035, 0.1299], ["Tl", "4e", 0.3879, 0.2097, 0.8571], ["Tl", "4e", 0.4029, 0.1758, 0.1094], ["Ti", "4e", 0.2088, 0.6117, 0.8788], ["S", "4e", 0.0437, 0.1763, 0.7134], ["S", "4e", 0.1782, 0.1122, 0.4618], ["S", "4e", 0.2996, 0.6682, 0.466], ["S", "4e", 0.3903, 0.5541, 0.795]], "relaxed_in": "r²SCAN+rVV10", "before_relaxation": {"source": "a calculated one from the Materials Project", "space_group": "P2_1/c", "cell": {"a": 8.421, "b": 8.313, "c": 15.587, "beta": 105.18}, "sites": [["Tl", "4e", 0.0293, 0.0051, 0.131], ["Tl", "4e", 0.1825, 0.6034, 0.124], ["Tl", "4e", 0.388, 0.2171, 0.858], ["Tl", "4e", 0.4084, 0.1788, 0.1089], ["Ti", "4e", 0.2086, 0.6116, 0.8779], ["S", "4e", 0.0453, 0.1693, 0.712], ["S", "4e", 0.1834, 0.1087, 0.4609], ["S", "4e", 0.2985, 0.6706, 0.4629], ["S", "4e", 0.3859, 0.5551, 0.7955]]}}, "notes_on_the_results": {"notes": ["Through its 5 to 6 S, each Tl shares faces with 0 to 3 Tl, edges with 2 to 5 Tl and 1 to 2 Ti, and corners with 8 to 13 Tl (Tl–S–Tl 61 to 156°) and 1 to 4 Ti. Through its 4 S, Ti shares edges with 6 Tl, and corners with 9 Tl.", "No other structure of this formula was found to lie lower.", "The relaxed crystal is itself among the listed phases, one from the Materials Project, and the Materials Project or the COD lists a sample in its space group.", "No moments survive from a start with parallel spins.", "The band gap is indirect, from a point near k = (0.2, 0.17, 0.12) to a point near k = (0.19, 0.24, 0.36). At their nearest, the two edges' k-points lie 0.12 Å⁻¹ apart. The least direct gap lies at a point near k = (0.15, 0.19, −0.56). Here k is in the reciprocal axes of the conventional cell.", "Its band edges weren't searched for again with spin–orbit coupling, so its gap with that may be too wide."], "on_the_method": {"known_error": "On compounds with a large volume per atom in our tests, it missed measured formation enthalpies by 0.06 eV per atom and volumes by 1.7% on average. Its competing phases and elements may have used any of our builds. Put on one zero, their energies agreed within 0.13 meV per atom in nine of ten, but about one magnetic run in fifty ended in another state."}}, "run_times": {"relaxation_and_ground_state": ["The learned potential PET-MAD, first guess at the structure, which DFT may not use (36 atoms): 26 s on 4 vCPUs (Intel Xeon).", "Our DFT code, r²SCAN+rVV10 single point, 2 runs (36 atoms): 9 s (9 k-points) and 23 s (12 k-points, spin-polarised) on 16 vCPUs.", "Our DFT code, r²SCAN+rVV10 relaxation, 2 runs (36 atoms): 18 s (48 k-points, 2 steps) and 27 s (12 k-points, 7 steps) on 16 vCPUs (AMD EPYC).", "Our DFT code, r²SCAN+rVV10 single point with band energies, 3 runs (36 atoms, 12 k-points): from 16 s (bands at 15 k-points) to 28 s (bands at 45 k-points) on 16 vCPUs (AMD EPYC), summing to 69 s.", "Our DFT code, r²SCAN+rVV10+SOC single point with band energies (36 atoms, 9 k-points, bands at 15 k-points): 50 s on 16 vCPUs (AMD EPYC).", "Together these used 54 vCPU-minutes."]}}